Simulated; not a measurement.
{"formula": "Cs2TiSnO4", "space_group": "Pmmn", "property": "band gap", "method": {"name": "HSE06, without phonons or spin–orbit coupling, but for the values that name the coupling", "program": "dft", "known_error": "In our tests on 25 oxides of early transition metals to which it gave 2 to 4 eV, HSE06 missed the measured gap, mostly an edge of absorption, by 0.4 eV on average, and was usually too wide."}, "notes": ["HSE06's band edges were sought on its k-mesh, at points where the ground state's bands lie at or near their edges, and where its own levels pointed to a narrower gap. So a place that symmetry doesn't fix is usually taken from those bands, and is only rough.", "The change that spin–orbit coupling makes to the gap is from HSE06 made self-consistent with it.", "Coordinates of k are in the reciprocal axes of the conventional cell."], "structure": {"origin_choice": 2, "cell": {"a": 6.148, "b": 8, "c": 6.963}, "sites": [["Cs", "4e", 0.25, 0.512, 0.2079], ["Ti", "2a", 0.25, 0.25, 0.6227], ["Sn", "2b", 0.25, 0.75, 0.7224], ["O", "4e", 0.25, 0.0621, 0.7616], ["O", "4f", 0.5021, 0.25, 0.4731]], "relaxed_in": "r²SCAN", "starting_structure": "a calculated one from the Alexandria database"}, "values": {"band_gap_eV": 3.81, "gap_type": "indirect", "valence_top_at": "near k = (0.3, 0, 0.5)", "conduction_bottom_at": "near k = (0.27, 0, 0)", "least_direct_gap_eV": 3.87, "least_direct_gap_at": "near k = (0.33, 0, 0)", "band_gap_with_spin_orbit_eV": 3.8, "least_direct_gap_with_spin_orbit_eV": 3.86}, "ground_state": {"method": "r²SCAN", "program": "dft", "energy_above_hull_meV_per_atom": 59, "band_gap_eV": 3.17, "band_gap_with_spin_orbit_eV": 3.16, "magnetic_order": "none"}, "run_times": {"this_property": ["HSE06 single point with band energies, 2 runs (16 atoms): 9 s (12 k-points, bands at 2 k-points) and 33 s (3×3×3 k-mesh, bands at 11 k-points) on 16 vCPUs (Intel Xeon).", "HSE06+SOC single point with band energies (16 atoms, 12 k-points, bands at 2 k-points): 2.1 min on 16 vCPUs (Intel Xeon).", "Together these used 45 vCPU-minutes."]}}